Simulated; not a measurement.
{"formula": "NiCu", "space_group": "P4/mmm", "property": "magnetic ground state among collinear orders", "method": {"name": "r²SCAN", "program": "dft", "known_error": "On metals of V to Ni other than oxides and halides in our tests, it told rightly whether a magnet has a net moment or is an antiferromagnet in 82 of 96, made strong magnets' net moments 14% too large on average, and gave moments to 13 of 22 that have no magnetic order. Its competing phases and elements may have used one too. Put on one zero, their energies agreed within 0.13 meV per atom in nine of ten, but about one magnetic run in fifty ended in another state."}, "notes": ["The moments are spins alone, and a site's is that within a sphere whose radius is about 0.4 of its atom's shortest bond.", "Moments that are too large can reverse the polarisation's sign, as they do in iron.", "In our tests r²SCAN made most magnetic metals' net moments too large, a few by over half. A weak moment can be several times too large, and even a large one may not be real."], "caution": "Some of these results are doubtful; see the notes after them.", "structure": {"cell": {"a": 2.484, "c": 3.531}, "sites": [["Ni", "1a", 0, 0, 0], ["Cu", "1d", 0.5, 0.5, 0.5]], "relaxed_in": "r²SCAN", "starting_structure": "an ordered model of a disordered alloy, made by putting other elements into a structure from the Materials Project or the Crystallography Open Database and relaxing it with the learned potential PET-OMat"}, "values": {"magnetic_order": "ferromagnetic", "kind_of_order_is_decided_in_this_method": true, "net_moment_μB_per_formula_unit": 0.36, "magnetisation_T": 0.19, "site_moments_μB": {"Ni": 0.37}, "spin_polarisation_at_fermi_level_percent": -57, "list_of_orders": [{"order": "parallel spins", "energy_meV_per_magnetic_atom": 0}, {"order": "spins opposed in none of the Ni–Ni pairs at 2.48 Å and all at 3.53 Å", "energy_meV_per_magnetic_atom": 5.9}, {"order": "no moments", "energy_meV_per_magnetic_atom": 7.6}, {"order": "spins opposed in half of the Ni–Ni pairs at 2.48 Å and all at 3.53 Å (0.2 μB on Ni)", "energy_meV_per_magnetic_atom": 8.5}]}, "ground_state": {"method": "r²SCAN", "program": "dft", "energy_above_hull_meV_per_atom": 80}, "notes_on_the_results": {"notes": ["By their coarse meshes of k-points, the list's energies can be several meV off.", "The polarisation is averaged over about 0.1 eV, and is negative since it favours the minority spin.", "Another structure of this formula, one from the Materials Project in space group R-3m, lies 41 meV per atom below the crystal.", "DFT often gives a metal weak moments that the real one lacks, so this one's may not be real.", "This is the lowest state found from eight collinear starts. The list's distances and energies, per Ni, are from rougher runs with fewer k-points, on the structure relaxed from parallel spins. With the two compared states relaxed and with the full k-points, the best other state lies 7.0 meV per Ni higher."]}}